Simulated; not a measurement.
{"formula": "CaLaTi2O6", "space_group": "Pmn2_1", "property": "surface energy and work function", "of": {"face": "(0 1 0)", "termination": "2 O, with Ca at 0.97 Å beneath it as cut"}, "method": {"name": "r²SCAN on a slab", "program": "dft", "known_error": "In our r²SCAN tests on four faces of Fe and Ni, work functions were 0.25 to 1.0 eV too low, and Fe's mean surface energy matched measurement; other magnets' are untested."}, "notes": ["The slab was started in the crystal's magnetic order, and no other was tried at the face.", "The surface stress is rough: in our test on one face of a metal, it went from 0.8 to 1.9 N/m with the mesh and the thickness.", "The moments are sizes, for each element's outermost atoms, however deep those lie. Each is within a sphere whose radius is about 0.4 of its atom's shortest bond, so a change in that bond at the face changes the value by that alone.", "The cut breaks 14.1 Ca–O (2.47 to 2.62 Å), 9.4 Ti–O (1.98 Å) and 4.7 La–O (3.03 Å) bonds per nm², for the two new faces together.", "The slab's atoms weren't shaken in DFT, so any distortion that orders the orbitals at the face may have been missed. In our tests with a U on six faces whose ions have a choice of orbitals, shaking lowered two surface energies, by 12 and 23%.", "The slab is bare and stoichiometric. A learned potential (PET-OMat) chose its cut and starting positions, from which r²SCAN relaxed it. A reconstruction may have been missed, and no other thickness was tried.", "The remaining notes are on the crystal's structure and ground state.", "Without a U, r²SCAN can turn an insulating oxide or halide with moments into a metal.", "r²SCAN can give a metal moments that are too large, or that the real one lacks, and can choose the wrong order."], "caution": "Some of these results are doubtful; see the notes after them.", "values": {"surface_energy_J_per_m2": 1.29, "work_function_eV": 2.96, "tensile_surface_stress_averaged_over_directions_N_per_m": 0.4, "outer_atoms_move_out_from_slab_middle_A": {"O": -0.26}, "moment_within_spheres_of_topmost_atoms_μB": {"Ti": 0.23}, "their_moment_within_spheres_in_the_crystal_μB": {"Ti": 0.32}}, "structure": {"cell": {"a": 7.771, "b": 5.527, "c": 5.48}, "sites": [["Ca", "2a", 0, 0.2086, 0], ["La", "2a", 0, 0.7204, 0.4873], ["Ti", "4b", 0.2491, 0.2505, 0.4921], ["O", "2a", 0, 0.2621, 0.5676], ["O", "2a", 0, 0.7675, 0.9276], ["O", "4b", 0.2108, 0.4613, 0.2026], ["O", "4b", 0.2155, 0.9664, 0.2763]], "relaxed_in": "r²SCAN", "starting_structure": "a guess, made by putting other elements into another crystal's structure, and relaxing or resizing it with learned potentials", "slab": {"atoms": 40, "thickness_A": 11.1, "surface_cell": {"a": 5.48, "b": 7.77, "gamma": 90.0}}}, "ground_state": {"method": "r²SCAN", "program": "dft", "energy_above_hull_meV_per_atom": 0, "magnetic_order": "ferromagnetic", "kind_of_order_is_decided_in_this_method": false}, "notes_on_the_results": {"notes": ["Those differ slightly, which adds to the error of any difference between the runs, and can by itself fail a check.", "In r²SCAN+U (U = 1.4 eV on Ti) the crystal has a gap of 0.26 eV. Here it's relaxed and cut without the U, which our slabs keep only for closed shells, or for magnets with a clear gap. The slab's d or f electrons may still have settled in other orbitals than the crystal's, which isn't checked directly.", "Another cut of this face gives 1.37 J/m².", "The remaining notes are on the crystal's structure and ground state.", "The magnetic order is undecided, since the lowest states are too close to rank with confidence."]}, "run_times": {"this_property": ["The learned potential PET-OMat, first guess at the structure, which DFT may not use (20 atoms): 11 s on 4 vCPUs (AMD EPYC).", "The learned potential PET-OMat, screening and relaxations of candidate slabs, 3 runs (at most 96 atoms): from 2.0 min (1 face) to 5.3 min (12 faces) on 16 vCPUs (AMD EPYC), summing to 9.5 min.", "r²SCAN relaxation in a fixed cell, 3 runs (40 atoms, 35 k-points, spin-polarised, cell with vacuum): from 1.9 min to 2.9 min (both of those: 7 steps) on 16 vCPUs, summing to 7.1 min.", "r²SCAN single point, 6 runs (spin-polarised): from 46 s (20 atoms, 840 k-points) to 3.7 min (40 atoms, 70 k-points, cell with vacuum) on 16 vCPUs, summing to 12 min.", "r²SCAN relaxation in a fixed cell (40 atoms, 49 k-points, spin-polarised, cell with vacuum, 7 steps): 14 min on 16 vCPUs (AMD EPYC).", "r²SCAN single point (40 atoms, 100 k-points, spin-polarised, cell with vacuum): 40 min on 16 vCPUs (Intel Xeon).", "Together these used 22 vCPU-hours.", "These runs were for 4 cuts of its faces together."]}}